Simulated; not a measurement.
{"formula": "Sr2ZrTiO6", "space_group": "I4/m", "property": "lattice thermal conductivity", "of": {"temperature_K": 300}, "method": {"name": "harmonic phonons by finite displacements in r²SCAN", "program": "Our DFT code for the forces and phonopy 4.13 for the interpolation, with our own scripts for the force constants and sums", "known_error": "In our tests of r²SCAN, 11 of 136 crystals with a measured structure had an imaginary mode, and in 7 crystals whose lowest mode was at 20i to 73i cm⁻¹, VASP's lay within 9 cm⁻¹ of it."}, "notes": ["The remaining notes are on the crystal's structure and ground state.", "In a wide-gap oxide of Ti, V, Nb, Ta, Mo or W, the gap in r²SCAN is typically 0 to 15% below the measured edge of absorption, by our tests."], "structure": {"cell": {"a": 5.642, "c": 8.105}, "sites": [["Sr", "4d", 0, 0.5, 0.25], ["Zr", "2a", 0, 0, 0], ["Ti", "2b", 0, 0, 0.5], ["O", "4e", 0, 0, 0.2571], ["O", "8h", 0.2148, 0.3005, 0]], "relaxed_in": "r²SCAN", "starting_structure": "a calculated one from the Materials Project"}, "values": {"conductivity_W_per_m_K": null}, "ground_state": {"method": "r²SCAN", "program": "our DFT code", "energy_above_hull_meV_per_atom": 14, "magnetic_order": "none"}, "notes_on_the_results": {"notes": ["No conductivity was calculated, since the Boltzmann equation needs every phonon to be real.", "There are imaginary modes at 1 of the 4 wavevectors that were calculated. The lowest calculated mode is 31i cm⁻¹ at Γ. It has 92% of its kinetic energy on O. O moves furthest. So the crystal would distort at 0 K, unless zero-point motion prevents it. Heat can make such a structure stable, which harmonic phonons can't show. The interpolation between the waves goes down to 44i cm⁻¹, which may be its own error."]}, "run_times": {"this_property": ["Our DFT code, r²SCAN single point, 13 runs (10 atoms, 128 k-points): 10 to 22 s each on 4 vCPUs (AMD EPYC), summing to 3.8 min.", "Our DFT code, r²SCAN single point, 34 runs (20 atoms, 64 k-points): 6 to 14 s each on 16 vCPUs (AMD EPYC), summing to 5.9 min.", "Our DFT code, r²SCAN DFPT permittivity and Born charges with their ground state (10 atoms, 4×4×4 k-mesh, further k-points of its own for the field's response): 21 s on 4 vCPUs (AMD EPYC).", "phonopy, phonon spectrum and thermal properties from given force constants (10 atoms): 5 s on 4 vCPUs (AMD EPYC).", "phonopy, phonon density of states from given force constants (10 atoms): 3 s on 4 vCPUs (AMD EPYC).", "Together these used 1.9 vCPU-hours."]}}